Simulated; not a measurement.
{"formula": "C18H14N2", "space_group": "P2_1", "property": "relaxed structure and formation energy", "method": {"name": "r²SCAN+rVV10", "program": "dft", "known_error": "On molecular and organic crystals with hydrogen in our tests, none with a Hubbard U, it put 14 formation energies 0.1 eV per atom below their measured enthalpies, and made volumes 5% too small, on average. Its competing phases and elements may have used any of our builds. Put on one zero, their energies agreed within 0.13 meV per atom in nine of ten, but about one magnetic run in fifty ended in another state."}, "notes": ["The hull is built from a list of measured and predicted phases of these elements, in the same method. Most of those were relaxed by a learned potential and then loosely by DFT, which in a few left the potential's cell as it was.", "The formation energy leaves out zero-point energy, which matters with so much hydrogen, and in our tests those of compounds rich in N–H bonds lay 0.06 to 0.19 eV per atom below their measured enthalpies.", "The cohesive energy is relative to free atoms, and not to free molecules.", "An organic compound can lie far above the hull and still keep, since its bonds change only over high barriers.", "The groups are judged by their atoms' distances, and leave out bonds to metals.", "A label such as C1 counts that element's sites, in the structure's order.", "The formation energy is relative to graphite, H₂ molecules and N₂ molecules.", "Our list of phases has no other structure of this formula, so none was compared.", "In a crystal of molecules, the gap in r²SCAN+rVV10 was typically 35 to 45% narrower than by G₀W₀ in our tests."], "values": {"formation_energy_eV_per_atom": -0.003, "energy_above_hull_meV_per_atom": 159, "cohesive_energy_eV_per_atom": 5.33, "band_gap_eV": 2.5, "gap_is_direct": false, "least_direct_gap_eV": 2.51, "density_g_per_cm3": 1.43, "volume_Å3_per_atom": 8.85, "magnetic_order": "none", "covalent_groups_of_non_metals_per_formula_unit": {"C18H14N2": 1}, "dimensions_of_bonding": 0, "is_polar": true, "nearest_neighbours_Å": {"H–N": 1.01, "C–H": 1.08, "C–N": 1.33, "C–C": 1.38}, "neighbours": {"C1": "1 H at 1.09 Å, 1 N at 1.33 Å and 1 C at 1.39 Å (N–C–C 124°)", "C2, C4, C5, C9, C10, C13, C14, C16, C17 and C18": "1 H at 1.08 to 1.09 Å and 2 C at 1.38 to 1.40 Å (C–C–C 118 to 122°)", "C3": "2 H at 1.09 and 1.10 Å (106° apart) and 2 C at 1.50 Å (C–C–C 113°)", "C6, C12 and C15": "1 N at 1.35 to 1.39 Å and 2 C at 1.40 to 1.47 Å", "C7, C8 and C11": "3 C at 1.38 to 1.50 Å", "H1, H2, H3, H4, H5, H6, H7, H8, H9, H10, H12, H13 and H14": "1 C at 1.08 to 1.10 Å", "H11": "1 N at 1.01 Å", "N1": "2 C at 1.33 and 1.35 Å (119° apart)", "N2": "1 H at 1.01 Å and 2 C at 1.38 and 1.39 Å (C–N–C 122°)"}, "lowest_mixture_of_other_formulas": [{"formula": "C", "share_of_atoms": 0.471}, {"formula": "CH4", "space_group": "I-43m", "share_of_atoms": 0.294, "formation_energy_eV_per_atom": -0.258, "structure_is_from": "the Materials Project"}, {"formula": "NH3", "space_group": "P2_13", "share_of_atoms": 0.235, "formation_energy_eV_per_atom": -0.365, "structure_is_from": "the Materials Project"}], "energy_above_that_mixture_meV_per_atom": 159}, "structure": {"cell": {"a": 7.58, "b": 5.622, "c": 14.154, "beta": 94.07}, "sites": [["C", "2a", 0.0738, 0, 0.1725], ["C", "2a", 0.1071, 0.1385, 0.0943], ["C", "2a", 0.146, 0.1178, 0.624], ["C", "2a", 0.19, 0.1963, 0.4513], ["C", "2a", 0.1962, 0.3523, 0.1108], ["C", "2a", 0.203, 0.2716, 0.2782], ["C", "2a", 0.2174, 0.2607, 0.5456], ["C", "2a", 0.2436, 0.3407, 0.3778], ["C", "2a", 0.2401, -0.007, 0.7914], ["C", "2a", 0.245, 0.4196, 0.203], ["C", "2a", 0.2473, 0.1559, 0.7179], ["C", "2a", 0.3069, 0.474, 0.5685], ["C", "2a", 0.3194, 0.0399, 0.8811], ["C", "2a", 0.3239, 0.559, 0.4026], ["C", "2a", 0.3403, 0.3692, 0.735], ["C", "2a", 0.3551, 0.6247, 0.4964], ["C", "2a", 0.4106, 0.2523, 0.8974], ["C", "2a", 0.4231, 0.4159, 0.8246], ["H", "2a", 0.0055, 0.8306, 0.1631], ["H", "2a", 0.0087, 0.1737, 0.6315], ["H", "2a", 0.0661, 0.0798, 0.0232], ["H", "2a", 0.1219, 0.0311, 0.4332], ["H", "2a", 0.1388, 0.9288, 0.6059], ["H", "2a", 0.1678, 0.8284, 0.7782], ["H", "2a", 0.2279, 0.466, 0.0524], ["H", "2a", 0.3143, 0.5859, 0.216], ["H", "2a", 0.3085, 0.9114, 0.9374], ["H", "2a", 0.3614, 0.6825, 0.3488], ["H", "2a", 0.4253, 0.6782, 0.6749], ["H", "2a", 0.4195, 0.7922, 0.5144], ["H", "2a", 0.4735, 0.2907, 0.9669], ["H", "2a", 0.4962, 0.5804, 0.8365], ["N", "2a", 0.1198, 0.062, 0.2617], ["N", "2a", 0.3484, 0.5331, 0.6622]], "relaxed_in": "r²SCAN+rVV10", "before_relaxation": {"source": "a measured one from the Crystallography Open Database", "space_group": "P2_1", "cell": {"a": 7.78, "b": 5.723, "c": 14.27, "beta": 95.05}, "sites": [["C", "2a", 0.0706, 0, 0.17], ["C", "2a", 0.1085, 0.1313, 0.0949], ["C", "2a", 0.147, 0.1228, 0.6204], ["C", "2a", 0.1872, 0.1992, 0.4489], ["C", "2a", 0.1963, 0.3383, 0.1123], ["C", "2a", 0.2005, 0.2675, 0.2761], ["C", "2a", 0.2168, 0.2645, 0.543], ["C", "2a", 0.2406, 0.3394, 0.3757], ["C", "2a", 0.2426, 0.0065, 0.7867], ["C", "2a", 0.2431, 0.4079, 0.2025], ["C", "2a", 0.2497, 0.1602, 0.7138], ["C", "2a", 0.3074, 0.4735, 0.5653], ["C", "2a", 0.3234, 0.0475, 0.8754], ["C", "2a", 0.3232, 0.5504, 0.3994], ["C", "2a", 0.341, 0.3688, 0.7309], ["C", "2a", 0.3553, 0.6155, 0.4931], ["C", "2a", 0.4142, 0.2563, 0.891], ["C", "2a", 0.4232, 0.414, 0.8193], ["H", "2a", 0.012, 0.8598, 0.1587], ["H", "2a", 0.0278, 0.1662, 0.6258], ["H", "2a", 0.0761, 0.0827, 0.0337], ["H", "2a", 0.1306, 0.0591, 0.434], ["H", "2a", 0.1496, 0.9584, 0.604], ["H", "2a", 0.1807, 0.8685, 0.7761], ["H", "2a", 0.2238, 0.4312, 0.0622], ["H", "2a", 0.3026, 0.5473, 0.2144], ["H", "2a", 0.3174, 0.9388, 0.9234], ["H", "2a", 0.3569, 0.648, 0.3523], ["H", "2a", 0.3972, 0.6723, 0.6779], ["H", "2a", 0.4101, 0.7569, 0.5078], ["H", "2a", 0.4688, 0.2885, 0.9503], ["H", "2a", 0.4847, 0.5522, 0.83], ["N", "2a", 0.1145, 0.0639, 0.2608], ["N", "2a", 0.3479, 0.5309, 0.6584]]}}, "measured": ["Measured at 123 K: a = 7.780 Å, b = 5.723 Å, c = 14.270 Å and β = 95.05° (Inorganic Chemistry, 2011; COD 4325398). The relaxed volume is 4.9% smaller. In the measured cell, the relaxed fractional coordinates put every atom but H within 0.11 Å of its measured place, and every H within 0.28 Å. A measured place of H is often rough, above all where it was found with X-rays, which hardly see H and put it too near the atom that it is bonded to."], "notes_on_the_results": {"notes": ["DFT reaches this structure both by itself and after a learned potential has taken the relaxation's first steps. No distortion of lower symmetry was looked for, except any that an order of spins or orbitals brings, so the crystal may be unstable against one.", "The strongest bonds, judged by their lengths, form separate C₁₈H₁₄N₂ groups, and the shortest contact between those is H–H at 2.17 Å. Between atoms other than H it is C–N at 3.30 Å.", "No moments survive from a start with parallel spins.", "The band gap is indirect, from a point near k = (0, 0.27, 0) to a point near k = (0.44, 0.42, 0.02). The least direct gap lies at a point near k = (0.33, 0.38, 0). Here k is in the reciprocal axes of the conventional cell."]}, "run_times": {"relaxation_and_ground_state": ["The learned potential PET-MAD, first guess at the structure, which DFT may not use (68 atoms): 32 s on 4 vCPUs (Intel Xeon).", "r²SCAN+rVV10 single point, 2 runs (68 atoms, 18 k-points, spin-polarised): 15 to 39 s each on 16 vCPUs (Intel Xeon).", "r²SCAN+rVV10 relaxation, 5 runs (68 atoms): from 12 s (12 k-points, 5 steps) to 77 s (18 k-points, 13 steps) on 16 vCPUs, summing to 3.1 min.", "r²SCAN+rVV10 single point with band energies, 3 runs (68 atoms, 18 k-points): from 19 s (bands at 15 k-points) to 61 s (bands at 49 k-points) on 16 vCPUs (Intel Xeon), summing to 2.0 min.", "Together these used 98 vCPU-minutes."]}}